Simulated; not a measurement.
{"formula": "SrCu2Ga2", "space_group": "I4/mmm", "property": "relaxed structure and formation energy", "method": {"name": "r²SCAN", "program": "dft", "known_error": "On alloys and other crystals with few anions or none in our tests, it missed measured formation enthalpies by 0.05 eV per atom and volumes by 1.5% on average. Its competing phases and elements may have used any of our builds. Put on one zero, their energies agreed within 0.13 meV per atom in nine of ten, but about one magnetic run in fifty ended in another state."}, "notes": ["A learned potential took the relaxation's first steps, and DFT finished it. No distortion of lower symmetry was looked for, except any that an order of spins or orbitals brings, so the crystal may be unstable against one.", "The hull is built from a list of measured and predicted phases of these elements, in the same method. Most of those were relaxed by a learned potential and then loosely by DFT, which in a few left the potential's cell as it was.", "In our tests the cohesive energies of 22 transition metals missed by 0.4 eV per atom on average, and a compound carries its elements' errors in proportion.", "The states at the Fermi level are averaged over about 0.1 eV.", "The formation energy is relative to fcc Sr (ferromagnetic in r²SCAN, unlike the real metal; the moments lower that metal by about 8 meV per Sr atom), fcc Cu and α-Ga."], "structure": {"cell": {"a": 4.22, "c": 10.569}, "sites": [["Sr", "2a", 0, 0, 0], ["Cu", "4e", 0, 0, 0.3768], ["Ga", "4d", 0, 0.5, 0.25]], "relaxed_in": "r²SCAN", "before_relaxation": {"source": "a calculated one from the Alexandria database", "space_group": "I4/mmm", "cell": {"a": 4.296, "c": 10.545}, "sites": [["Sr", "2a", 0, 0, 0], ["Cu", "4e", 0, 0, 0.3782], ["Ga", "4d", 0, 0.5, 0.25]]}}, "values": {"formation_energy_eV_per_atom": -0.274, "energy_above_hull_meV_per_atom": 87, "cohesive_energy_eV_per_atom": 3.33, "band_gap_eV": 0.0, "states_at_fermi_level_per_eV_per_atom": 0.44, "unenhanced_sommerfeld_coefficient_mJ_per_K2_per_mol_of_atoms": 1.04, "density_g_per_cm3": 6.25, "volume_Å3_per_atom": 18.83, "magnetic_order": "none", "dimensions_of_bonding": 3, "is_polar": false, "nearest_neighbours_Å": {"Cu–Ga": 2.5, "Sr–Cu": 3.26}, "neighbours": {"Sr": "8 Cu at 3.26 Å and 8 Ga at 3.38 Å", "Cu": "4 Ga at 2.50 Å, 1 Cu at 2.60 Å and 4 Sr at 3.26 Å", "Ga": "4 Cu at 2.50 Å, 4 Ga at 2.98 Å and 4 Sr at 3.38 Å [distorted cuboctahedron]"}, "lowest_mixture_of_other_formulas": [{"formula": "SrGa2", "space_group": "P6/mmm", "share_of_atoms": 0.6, "formation_energy_eV_per_atom": -0.602, "structure_is_from": "the Materials Project"}, {"formula": "Cu", "share_of_atoms": 0.4}], "energy_above_that_mixture_meV_per_atom": 87}, "notes_on_the_results": {"notes": ["Another structure of this formula, one built by analogy with a form of SrAu₂Ga₂, in space group P4/nmm, lies 35 meV per atom below the crystal. That structure has a formation energy of −0.309 eV per atom and 18.8 Å³ per atom, and is listed with 10 atoms in its primitive cell. On its own mesh of k-points, that structure's gap is zero in r²SCAN.", "No lower state came from starting with parallel spins."]}, "run_times": {"relaxation_and_ground_state": ["The learned potential PET-MAD, first guess at the structure, which DFT may not use (5 atoms): 24 s on 4 vCPUs (AMD EPYC).", "r²SCAN single point, 5 runs (5 atoms): from 9 s (400 k-points, spin-polarised, light settings) to 17 s (972 k-points) on 4 vCPUs (Intel Xeon), summing to 58 s.", "r²SCAN relaxation (5 atoms, 400 k-points, 5 steps): 11 s on 4 vCPUs (Intel Xeon).", "r²SCAN single point with band energies (5 atoms, 512 k-points, bands at 210 k-points): 22 s on 4 vCPUs (Intel Xeon).", "Together these used 7.7 vCPU-minutes."]}}